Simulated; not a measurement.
{"formula": "ZrTi2Al", "space_group": "P4/mmm", "property": "magnetic ground state among collinear orders", "method": {"name": "r²SCAN", "program": "dft", "known_error": "On metals with no moment on V to Ni or in an f shell in our tests, it told rightly whether a magnet has a net moment or is an antiferromagnet in 4 of 7, gave moments to 7 of 18 that have no magnetic order, and made weak magnets' moments several times too large. Its competing phases and elements may have used any of our builds. Put on one zero, their energies agreed within 0.13 meV per atom in nine of ten, but about one magnetic run in fifty ended in another state."}, "notes": ["The moments are spins alone, and a site's is that within a sphere whose radius is about 0.4 of its atom's shortest bond.", "r²SCAN can give a metal moments that are too large, or that the real one lacks, and can choose the wrong order."], "caution": "Some of these results are doubtful; see the notes after them.", "values": {"magnetic_order": "antiferromagnetic", "kind_of_order_is_decided_in_this_method": true, "net_moment_μB_per_formula_unit": 0.0, "site_moments_μB": {"Ti": [0.82, -0.82]}, "list_of_orders": [{"order": "the ground state's order (spins opposed in none of the Ti–Ti pairs at 2.94 Å and 1/3 at 4.16 Å)", "energy_meV_per_magnetic_atom": -23}, {"order": "spins opposed in all of the Ti–Ti pairs at 2.94 Å and 1/3 at 4.16 Å (0.6 μB on Ti)", "energy_meV_per_magnetic_atom": -14.1}, {"order": "spins opposed in half of the Ti–Ti pairs at 2.94 Å and 2/3 at 4.16 Å (0.5 μB on Ti)", "energy_meV_per_magnetic_atom": -5.7}, {"order": "no moments", "energy_meV_per_magnetic_atom": 0}]}, "structure": {"cell": {"a": 4.171, "c": 4.199}, "sites": [["Zr", "1a", 0, 0, 0], ["Ti", "2e", 0, 0.5, 0.5], ["Al", "1c", 0.5, 0.5, 0]], "relaxed_in": "r²SCAN", "starting_structure": "a calculated one from the Alexandria database"}, "ground_state": {"method": "r²SCAN", "program": "dft", "energy_above_hull_meV_per_atom": 36}, "notes_on_the_results": {"notes": ["By their coarse meshes of k-points, the list's energies can be several meV off.", "Another structure of this formula, one from OQMD in space group Cmcm, lies 12 meV per atom below the crystal.", "Spins are parallel out to 4.17 Å, and opposed in all of the Ti–Ti pairs at 4.20 Å and in all at 5.13 Å. The spins form alternating (001) layers, 4.2 Å apart.", "This is the lowest state found from nine collinear starts. The list's distances and energies, per Ti, are from rougher runs with fewer k-points, on the structure relaxed from parallel spins. With the two compared states relaxed and with the full k-points, this state lies 23 meV per Ti below the state without moments."]}}